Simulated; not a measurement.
{"formula": "CaGa2O4", "space_group": "P2_1/c", "property": "vacancy", "of": {"defect": "Ca vacancy", "charge": 0}, "method": {"name": "r²SCAN supercell, relaxed in a fixed cell", "program": "dft", "known_error": "In 25 pure metals the vacancy's energy was 0.3 eV from the measured one on average and up to 1.1 eV off, and five vacancies other than O's in compounds with a gap were 0.2 to 1.1 eV too low; no alloy or metallic compound was checked, and of magnetic compounds only two oxides, whose O vacancies were 0.3 and 0.9 eV too high."}, "notes": ["Only the neutral defect was calculated, though in a crystal with a gap a charged one may cost less.", "An element's sites are numbered in the order in which the structure lists them.", "The remaining notes are on the crystal's structure and ground state.", "The gap in r²SCAN is typically 20 to 30% too narrow, by our tests."], "caution": "Some of these results are doubtful; see the notes after them.", "structure": {"cell": {"a": 7.967, "b": 8.807, "c": 10.588, "beta": 94.86}, "sites": [["Ca", "4e", -0.0009, 0.2127, 0.1297], ["Ca", "4e", 0.4615, 0.236, 0.1468], ["Ga", "4e", 0.1749, 0.554, 0.1392], ["Ga", "4e", 0.2356, 0.059, 0.3698], ["Ga", "4e", 0.2898, 0.6096, 0.6177], ["Ga", "4e", 0.3011, 0.0951, 0.8907], ["O", "4e", 0.029, 0.5285, 0.825], ["O", "4e", 0.1362, 0.7426, 0.0702], ["O", "4e", 0.2085, 0.0703, 0.044], ["O", "4e", 0.2317, 0.2454, 0.2856], ["O", "4e", 0.2753, 0.0848, 0.5411], ["O", "4e", 0.2752, 0.587, 0.303], ["O", "4e", 0.3723, 0.5633, 0.7819], ["O", "4e", 0.4871, 0.6639, 0.5525]], "relaxed_in": "r²SCAN", "starting_structure": "a measured one from the Crystallography Open Database"}, "values": {"formation_energy_with_its_atom_put_in_its_element_eV": null, "element_as": null, "change_of_net_moment_muB": null}, "ground_state": {"method": "r²SCAN", "program": "dft", "energy_above_hull_meV_per_atom": 1, "magnetic_order": "none"}, "notes_on_the_results": {"notes": ["Those differ slightly, which adds to the error of any difference between the runs, and can by itself fail a check.", "Its energy isn't settled. Of the 71 atoms over 5.1 Å away, it moves 1 by more than the 0.5 Å that is allowed. The largest such move is O's 0.53 Å, so the supercell may be too small for it, or the crystal unstable. In a supercell of 112 atoms that repeats every 11.9 Å, the calculation gave 9.86 eV for the vacancy on Ca2, against fcc Ca (space group Fm-3m). A lone vacancy's energy in this crystal may be very different, so nothing here counts as a value. A learned potential (PET-OMat) gave DFT its first guess. Eight further starting structures for DFT had a new bond between two of the vacancy's anions. Those gave no clearly lower form."]}, "run_times": {"this_property": ["The learned potential PET-OMat, relaxations of a supercell with a vacancy (111 atoms, 2 defect positions): 2.4 min on 16 vCPUs (Intel Xeon).", "r²SCAN relaxation in a fixed cell, 15 runs (9 k-points): from 84 s (111 atoms, 11 steps) to 13 min (111 atoms, spin-polarised, 9 steps) on 16 vCPUs, summing to 63 min.", "r²SCAN single point, 32 runs: from 16 s (56 atoms, 24 k-points) to 6.1 min (111 atoms, 9 k-points, spin-polarised) on 16 vCPUs, summing to 72 min.", "r²SCAN single point, 2 runs (111 atoms, 9 k-points, spin-polarised): 7.4 to 11 min each on 16 vCPUs.", "Together these used 41 vCPU-hours.", "Its runs, timed or not, include those on the perfect crystal, but not any shared ones behind its element's energy."]}}